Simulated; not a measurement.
{"formula": "AgRhF6", "space_group": "P-1", "property": "core-level shift in X-ray photoemission", "of": {"line": "Ag 3d", "reference": "silver, in space group 225"}, "method": {"name": "r²SCAN without spin–orbit coupling, with a core electron lifted to the lowest empty level on one atom in a supercell of 64 atoms, and the valence electrons relaxed (ΔSCF). Our own script subtracts the reference crystal's result", "program": "VASP 6.6.1, with our DFT code and pydefect 0.10.1 for a charged supercell's images", "known_error": "Our only tests on magnets were ten lines of Fe, Co, Ni, NiO, Co₃Sn₂S₂, CuBi₂O₄ and VN (to which r²SCAN gives moments), of which divalent Cu's lay 1.9 eV below the measured one with the electron lifted as here, and the others from 0.7 below to 0.4 above, while in ionic oxides without moments most lines were about 1 eV too high."}, "notes": ["Counted from the valence band's top, as the known error's measurements of such crystals are too, a shift tells as much of that top as of the atom's charge. Counted from the Fermi level, as most spectra are, the line would lie higher by up to that top's real distance from the conduction band. The top is r²SCAN's, whose error differs between kinds of state, so a small shift between two crystals with unlike tops may be the functional's.", "A positive shift is a higher binding energy than the reference's. The initial-state part is from the level's depth in the ground state, and the screening part is positive where the hole is screened less well than in the reference. Satellites, vibrations and surfaces are left out.", "The reference was calculated at its measured structure.", "The remaining notes are on the crystal's structure and ground state.", "r²SCAN can choose the wrong magnetic order, or give one to a crystal that really has none."], "caution": "The crystal's structure or ground state is in some doubt; see the notes after the results.", "values": {"binding_energy_from_the_valence_band_top_eV": 364.95, "binding_energy_shift_eV": -3.35, "initial_state_part_eV": -2.03, "screening_part_eV": -1.32, "counted_from": "the valence band's top", "reference_counted_from": "the Fermi level"}, "structure": {"cell": {"a": 4.984, "b": 5.033, "c": 5.552, "alpha": 113.66, "beta": 91.42, "gamma": 118.77}, "sites": [["Ag", "1a", 0, 0, 0], ["Rh", "1f", 0.5, 0, 0.5], ["F", "2i", 0.1223, 0.5743, 0.2773], ["F", "2i", 0.2676, 0.1524, 0.7212], ["F", "2i", 0.4355, 0.173, 0.2643]], "relaxed_in": "r²SCAN", "starting_structure": "a calculated one from the Materials Cloud three-dimensional crystals database, as copied in the data set Massive Atomic Diversity"}, "ground_state": {"method": "r²SCAN", "program": "our DFT code", "energy_above_hull_meV_per_atom": 0, "magnetic_order": "ferromagnetic"}, "notes_on_the_results": {"notes": ["The spins were started in the crystal's ferromagnetic order. The reference, silver, is calculated with no moments allowed, so any shift includes what the moments themselves do. The calculated moment on Ag, if it is real, would split the line into a multiplet. That is left out, since the level is averaged over both spins, so a spectrum's tallest peak may lie elsewhere. The hole changes its atom's valence moment from 0.5 to 0.0 μB. A real line then has satellites, and this is the energy of its best screened part.", "In r²SCAN, whose gaps are usually too narrow, the hole pulls an empty level down to the valence band, and electrons fall into it. That makes the energy less sure than usual. With the core electron taken out, the supercell's charge then spreads through that band, and a point charge's correction for its periodic images doesn't apply. So the energy is a neutral supercell's, in which the core electron stays, and which has no such correction. That stands for photoemission with the lowered level filled, since taking an electron from the valence band's top, far from the hole, costs nothing on this scale. If a real hole pulls such a level down too, its line has satellites, and this is the energy of its best screened part.", "The level's depth is from the crystal's own cell, and the screening part from two runs of the supercell with the same settings, with the hole and without. There the hole's atom is a species of its own, and the others may have softer PAW files. The neutral supercell was run beside a charged one, and is taken since its energy is lower than that one's with the correction. Its valence band's top is placed by a further run of the crystal's own cell, with the other atoms' PAW files.", "The remaining notes are on the crystal's structure and ground state.", "The crystal's relaxation began in space group R-3 with 8 atoms in the primitive cell, and didn't keep that symmetry.", "Without a U, the gap in r²SCAN of a compound with moments on an open d shell can be several times too narrow.", "The ground state leaves out spin–orbit coupling, which is strong on Rh, and can change or remove the moments, and with them the order and any gap."]}, "run_times": {"this_property": ["Our DFT code, PBEsol+U DFPT permittivity and Born charges with their ground state (16 atoms, 168 k-points, further k-points of its own for the field's response, spin-polarised): 4.3 min on 16 vCPUs (AMD EPYC).", "pydefect, image-charge correction: 2 s on 4 vCPUs (AMD EPYC).", "Its runs, timed or not, include those on its reference."]}}